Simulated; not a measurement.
{"formula": "Mg4Zn3Sb2O12", "space_group": "C2/c", "property": "refractive index and optical absorption", "method": {"name": "r²SCAN by independent particles, moved to HSE06's gap, without excitons, local fields, phonons or spin–orbit coupling", "program": "dft", "known_error": "In our tests on 54 crystals with direct gaps over 1.2 eV, it missed the refractive index measured below the gap by 3% on average, while Abbe numbers were about a quarter too high, and absorption near the edge was often only half the measured."}, "notes": ["If p, d or f levels of Sb form a band edge, spin–orbit coupling mixes them, which can brighten a weak or forbidden transition, though not one that parity forbids, and can shrink the spread between polarisations.", "The onsets share the error of HSE06's gap. In our tests on 31 oxides and halides of Zn, Cd, Ga, In, Ge, Sn or Sb, HSE06's gap was nearly always narrower than the measured one, by 0.55 eV on average.", "The remaining notes are on the crystal's structure and ground state.", "The gap of an oxide of Zn, Cd, In or tetravalent Sn in r²SCAN is often half the real one."], "values": {"refractive_index_at_long_wavelengths": 1.82, "electronic_permittivity": 3.33, "refractive_index_at_589_nm": 1.86, "refractive_index_at_589_nm_by_polarisation": {"at 34° from c": 1.84, "along b": 1.86, "at 52° from a": 1.87}, "birefringence_at_long_wavelengths": 0.029, "birefringence_at_589_nm": 0.029, "abbe_number": 33, "onset_of_direct_absorption_at_1_per_μm_eV": 3.7, "onset_above_band_gap_eV": 0.07, "onset_of_direct_absorption_at_10_per_μm_eV": 5.23, "direct_absorption_at_589_nm_per_μm": 0, "efficiency_of_an_ideal_solar_cell_0.5_μm_thick_by_direct_absorption_percent": 0.6}, "structure": {"cell": {"a": 8.561, "b": 8.569, "c": 13.384, "beta": 107.31}, "sites": [["Mg", "4a", 0, 0, 0], ["Mg", "4c", 0.25, 0.25, 0], ["Mg", "8f", 0.0786, 0.2415, 0.1621], ["Zn", "4e", 0, 0.8594, 0.25], ["Zn", "8f", 0.156, 0.3564, 0.5749], ["Sb", "8f", 0.1729, 0.4947, 0.3361], ["O", "8f", 0.0181, 0.2341, 0.0074], ["O", "8f", 0.0737, 0.4924, 0.1757], ["O", "8f", 0.0989, -0.0011, 0.6676], ["O", "8f", 0.1567, 0.2654, 0.3268], ["O", "8f", 0.1766, 0.2751, 0.8364], ["O", "8f", 0.2471, 0.4984, 0.9898]], "relaxed_in": "r²SCAN", "starting_structure": "a guess, made by putting other elements into another crystal's structure, and relaxing or resizing it with learned potentials"}, "ground_state": {"method": "r²SCAN", "program": "dft", "energy_above_hull_meV_per_atom": 2, "magnetic_order": "none"}, "notes_on_the_results": {"notes": ["Every transition is moved up by 1.14 eV, which makes the least direct gap 3.64 eV, as in HSE06. That is also its band gap, to within 0.02 eV.", "The transition across r²SCAN's least direct gap, at Γ, is weak: its Kane energy 2|p|²/m is 0.77 eV, as a mean over polarisations. The first transition at that point whose mean Kane energy is 1 eV or more lies 0.06 eV higher.", "Some polarisation reaches 1 per μm at 3.66 eV, and at 3.76 eV all of them do, a spread of 0.10 eV. The first polarisation lies at 30° from c and the last at 42° from c, 72° apart.", "Up to 11 eV, the mean ε₂, smoothed by 0.1 eV, has a peak of 2.5 at 8.6 eV."]}, "run_times": {"this_property": ["HSE06 single point with band energies (42 atoms, 30 k-points, bands at 4 k-points): 45 s on 32 vCPUs (Intel Xeon).", "r²SCAN single point with independent-particle optics (42 atoms, 48 k-points, 24-point k-mesh for the optics, 287 bands, k·p interpolation between the k-points): 53 s on 16 vCPUs (AMD EPYC).", "r²SCAN single point with independent-particle optics (42 atoms, 48 k-points, 1 k-point for the optics, 56 empty bands): 16 s on 16 vCPUs (AMD EPYC).", "Together these used 42 vCPU-minutes."]}}